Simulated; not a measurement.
{"material": "amorphous La₀.₅Ta₀.₅O₁.₂₂N₀.₅₂ on 3C-SiC", "family": "amorphous insulators on silicon, germanium and other cubic channels", "design": {"channel": "3C-SiC", "host": "Ta", "guest": "La", "share": 0.5, "nitrogen": 0.3}, "what": "one periodic stack of amorphous La₀.₅Ta₀.₅O₁.₂₂N₀.₅₂ and 3C-SiC(001), with two interfaces", "formula": "La14Ta14C60N20O46Si70", "method": "A stack is periodic, with two abrupt interfaces on 3C-SiC(001), and has no native oxide, interlayer, hydrogen or fixed charge. Both of the channel's faces end in Si. The insulator has just enough extra anions to take the electrons of the faces' cut bonds. The insulator was melted and quenched between the faces by the learned potential PET-MAD, with every mass set to 25 u, under restraints that keep the channel whole, its back bonds free of anions, the anions apart and the film unpolarised. Then r²SCAN relaxed it for up to about eight steps at one k-point, with the channel's inner planes held, and lined up the two sides by the potentials at their atoms. The insulator's edges are medians over 6 cells of the glass alone, which PET-MAD quenched and r²SCAN relaxed. They are from PBE0 with 1/ε∞ of exact exchange, in one snapshot of PET-MAD's zero-point and 300 K vibrations. The channel's edges are HSE06's at r²SCAN's lattice, with the valence edge raised as spin–orbit coupling raises r²SCAN's. The code is our DFT code, but for the channel's lattice and spin–orbit shift and the glass's ε∞, which are VASP's.", "check_against_measurements": {"summary": "This method failed its check, against internal photoemission from one group on 12 channels and photoemission from seven groups on silicon. Between channels, a change in the insulator's conduction edge over the channel's valence edge was 0.68 eV off (root mean square), where 0.5 was allowed and predicting no change gives 0.70. A change of insulator was 0.69 eV off for electrons, against 0.64, and 0.87 for holes, against 0.92. Without silica, both were about twice as far off as predicting no change. Against internal photoemission, the conduction edges of insulators other than silica lay 0.5 eV too low on silicon, on average, and 0.5 eV too high on germanium. Barriers for holes were 0.7 eV too high on average, and Al₂O₃'s and HfO₂'s on silicon 0.9 to 2.3 eV too high. Nine of the alloy channels weren't compared, SiGe among them. The channel's gap, which the barrier for electrons subtracts, is unchecked, as are the density, the permittivity and the bonds.", "properties": {}}, "caveats": ["The potential feels no long-range field, and it sets where the ions near the interface end up, and so the interface's dipole. Melting eight pairs again in r²SCAN moved their mean barriers by up to 0.7 eV, and the standard errors leave that out.", "A stack has a gap if r²SCAN gives it over 0.3 eV at its one k-point. The others are averaged in, and the mean is unsound if they are the majority.", "By our own rule, a cell is partly crystallised if its cations' strongest Bragg peak is over half a perfect crystal's. Glassy ones have 0.15 to 0.4 of it, and some lie between.", "The hybrid's gaps of these glasses can miss those of real films by about 2 eV either way. Silica's is 9.9 eV against a measured 8.9 (Afanas'ev and Stesmans, 2000)."], "this_stack": {"electron_barrier_ev": 0.824, "hole_barrier_ev": 1.207, "r2scan_gap_at_one_k_point_ev": 2.301}, "mean_of_all_stacks": {"electron_barrier_ev": 1.089, "hole_barrier_ev": 0.935, "percent_with_a_gap": 100.0}, "partly_crystallised": false, "strongest_bragg_peak_of_the_cations": 0.261, "mean_atom_of_the_channel_faces": {"bonds_to_insulator_anions": 2.0, "bonds_to_insulator_cations": 0.0, "bonds_along_the_face": 0.0, "share_with_under_four_bonds": 0.0}, "largest_force_left_ev_angstrom": 0.271, "quench_ps": 14.4, "structure_from_learned_potential": {"lattice_angstrom": [[8.708, 4.354, 0.0], [-4.354, 8.708, 0.0], [0.0, 0.0, 30.632]], "sites_fractional": [["Si", 0.0188, 0.0093, 0.4216], ["Si", 0.3037, 0.1026, 0.4261], ["Si", 0.1944, 0.3964, 0.4245], ["Si", 0.4918, 0.4988, 0.4242], ["Si", 0.3557, 0.798, 0.4292], ["Si", 0.7314, 0.9049, 0.4307], ["Si", 0.604, 0.2014, 0.4271], ["Si", 0.8984, 0.2997, 0.4282], ["Si", 0.7972, 0.5991, 0.4265], ["Si", 0.0711, 0.6884, 0.4223], ["C", 0.2524, 0.2497, 0.3902], ["C", 0.3477, 0.9482, 0.3917], ["C", 0.4421, 0.6566, 0.3943], ["C", 0.5485, 0.3499, 0.3909], ["C", 0.6551, 0.0467, 0.3936], ["C", 0.7494, 0.7523, 0.3926], ["C", 0.8452, 0.4485, 0.3914], ["C", 0.9515, 0.1548, 0.3898], ["C", 0.0474, 0.849, 0.3886], ["C", 0.1448, 0.5459, 0.389], ["Si", 0.1011, 0.2018, 0.3548], ["Si", 0.1989, 0.8993, 0.3543], ["Si", 0.2952, 0.6, 0.3552], ["Si", 0.4, 0.2994, 0.3549], ["Si", 0.5027, 0.9967, 0.3569], ["Si", 0.5973, 0.7042, 0.3569], ["Si", 0.699, 0.3996, 0.3553], ["Si", 0.8013, 0.1005, 0.3555], ["Si", 0.8975, 0.8002, 0.3544], ["Si", 0.9949, 0.4968, 0.3548], ["C", 0.15, 0.05, 0.3198], ["C", 0.45, 0.15, 0.3198], ["C", 0.35, 0.45, 0.3198], ["C", 0.65, 0.55, 0.3198], ["C", 0.55, 0.85, 0.3198], ["C", 0.85, 0.95, 0.3198], ["C", 0.75, 0.25, 0.3198], ["C", 0.05, 0.35, 0.3198], ["C", 0.95, 0.65, 0.3198], ["C", 0.25, 0.75, 0.3198], ["Si", 0.0, 0.0, 0.2843], ["Si", 0.3, 0.1, 0.2843], ["Si", 0.2, 0.4, 0.2843], ["Si", 0.5, 0.5, 0.2843], ["Si", 0.4, 0.8, 0.2843], ["Si", 0.7, 0.9, 0.2843], ["Si", 0.6, 0.2, 0.2843], ["Si", 0.9, 0.3, 0.2843], ["Si", 0.8, 0.6, 0.2843], ["Si", 0.1, 0.7, 0.2843], ["C", 0.25, 0.25, 0.2487], ["C", 0.35, 0.95, 0.2487], ["C", 0.45, 0.65, 0.2487], ["C", 0.55, 0.35, 0.2487], ["C", 0.65, 0.05, 0.2487], ["C", 0.75, 0.75, 0.2487], ["C", 0.85, 0.45, 0.2487], ["C", 0.95, 0.15, 0.2487], ["C", 0.05, 0.85, 0.2487], ["C", 0.15, 0.55, 0.2487], ["Si", 0.1, 0.2, 0.2132], ["Si", 0.2, 0.9, 0.2132], ["Si", 0.3, 0.6, 0.2132], ["Si", 0.4, 0.3, 0.2132], ["Si", 0.5, 1.0, 0.2132], ["Si", 0.6, 0.7, 0.2132], ["Si", 0.7, 0.4, 0.2132], ["Si", 0.8, 0.1, 0.2132], ["Si", 0.9, 0.8, 0.2132], ["Si", 1.0, 0.5, 0.2132], ["C", 0.15, 0.05, 0.1777], ["C", 0.45, 0.15, 0.1777], ["C", 0.35, 0.45, 0.1777], ["C", 0.65, 0.55, 0.1777], ["C", 0.55, 0.85, 0.1777], ["C", 0.85, 0.95, 0.1777], ["C", 0.75, 0.25, 0.1777], ["C", 0.05, 0.35, 0.1777], ["C", 0.95, 0.65, 0.1777], ["C", 0.25, 0.75, 0.1777], ["Si", 0.0, 0.0, 0.1421], ["Si", 0.3, 0.1, 0.1421], ["Si", 0.2, 0.4, 0.1421], ["Si", 0.5, 0.5, 0.1421], ["Si", 0.4, 0.8, 0.1421], ["Si", 0.7, 0.9, 0.1421], ["Si", 0.6, 0.2, 0.1421], ["Si", 0.9, 0.3, 0.1421], ["Si", 0.8, 0.6, 0.1421], ["Si", 0.1, 0.7, 0.1421], ["C", 0.25, 0.25, 0.1066], ["C", 0.35, 0.95, 0.1066], ["C", 0.45, 0.65, 0.1066], ["C", 0.55, 0.35, 0.1066], ["C", 0.65, 0.05, 0.1066], ["C", 0.75, 0.75, 0.1066], ["C", 0.85, 0.45, 0.1066], ["C", 0.95, 0.15, 0.1066], ["C", 0.05, 0.85, 0.1066], ["C", 0.15, 0.55, 0.1066], ["Si", 0.1007, 0.1988, 0.0706], ["Si", 0.2006, 0.8988, 0.0709], ["Si", 0.2996, 0.5989, 0.0704], ["Si", 0.399, 0.2993, 0.0706], ["Si", 0.499, 0.9999, 0.0711], ["Si", 0.599, 0.7002, 0.0713], ["Si", 0.6992, 0.4003, 0.0712], ["Si", 0.7999, 0.1003, 0.0715], ["Si", 0.9, 0.7985, 0.0715], ["Si", 0.0005, 0.4983, 0.0707], ["C", 0.151, 0.0484, 0.0346], ["C", 0.4479, 0.1482, 0.0348], ["C", 0.348, 0.4474, 0.0341], ["C", 0.6485, 0.5508, 0.0356], ["C", 0.5475, 0.8496, 0.0352], ["C", 0.8494, 0.9491, 0.036], ["C", 0.7486, 0.2491, 0.0355], ["C", 0.0495, 0.3467, 0.0338], ["C", 0.9491, 0.6492, 0.0353], ["C", 0.25, 0.7496, 0.0348], ["Si", 0.9997, 0.9956, 0.0012], ["Si", 0.3027, 0.0905, 0.9982], ["Si", 0.1982, 0.3988, 0.9976], ["Si", 0.4996, 0.4989, 0.0], ["Si", 0.3975, 0.8007, 0.9985], ["Si", 0.6992, 0.8987, 0.0023], ["Si", 0.5967, 0.2029, 0.0007], ["Si", 0.8958, 0.3004, 0.9999], ["Si", 0.7983, 0.6003, 0.0013], ["Si", 0.0994, 0.6975, 0.0002], ["O", 0.571, 0.229, 0.6654], ["Ta", 0.5407, 0.8206, 0.7569], ["Ta", 0.528, 0.8235, 0.5207], ["N", 0.6247, 0.4623, 0.6155], ["N", 0.051, 0.3512, 0.4542], ["O", 0.5551, 0.9245, 0.5702], ["O", 0.2412, 0.074, 0.7434], ["O", 0.7045, 0.2473, 0.8138], ["O", 0.6387, 0.5583, 0.8502], ["La", 0.601, 0.3621, 0.8967], ["O", 0.822, 0.4694, 0.7779], ["O", 0.0219, 0.7549, 0.8816], ["Ta", 0.1399, 0.8785, 0.8548], ["Ta", 0.6998, 0.2388, 0.621], ["Ta", 0.8957, 0.1002, 0.9079], ["La", 0.491, 0.7605, 0.6358], ["O", 0.3463, 0.4498, 0.4511], ["Ta", 0.3104, 0.562, 0.7384], ["N", 0.8526, 0.2686, 0.8821], ["O", 0.4997, 0.1963, 0.7506], ["O", 0.7608, 0.9729, 0.8898], ["O", 0.1502, 0.3823, 0.5811], ["N", 0.141, 0.0645, 0.5817], ["O", 0.2024, 0.3014, 0.8706], ["N", 0.3072, 0.9221, 0.6607], ["La", 0.8113, 0.6957, 0.8233], ["O", 0.1123, 0.2274, 0.6601], ["N", 0.9394, 0.644, 0.4566], ["La", 0.6402, 0.4553, 0.7211], ["N", 0.3533, 0.7561, 0.7608], ["La", 0.6363, 0.4475, 0.5301], ["O", 0.2817, 0.7276, 0.8561], ["La", 0.2814, 0.2387, 0.7939], ["N", 0.1471, 0.5497, 0.9707], ["O", 0.4531, 0.1516, 0.451], ["La", 0.1354, 0.8969, 0.5136], ["N", 0.1588, 0.0474, 0.4538], ["La", 0.3389, 0.1656, 0.6812], ["N", 0.8773, 0.3414, 0.6293], ["Ta", 0.1786, 0.9025, 0.6158], ["Ta", 0.4486, 0.6171, 0.8358], ["O", 0.6396, 0.5488, 0.4517], ["La", 0.5229, 0.9406, 0.8975], ["O", 0.792, 0.2302, 0.7255], ["O", 0.6504, 0.6683, 0.759], ["Ta", 0.8923, 0.3517, 0.8225], ["O", 0.9568, 0.5138, 0.8482], ["O", 0.0509, 0.8802, 0.8018], ["La", 0.0021, 0.38, 0.7093], ["Ta", 0.2521, 0.1577, 0.9048], ["O", 0.7345, 0.7392, 0.6235], ["N", 0.662, 0.8755, 0.4804], ["O", 0.8248, 0.5429, 0.6858], ["O", 0.747, 0.7511, 0.9757], ["O", 0.6884, 0.9574, 0.7766], ["N", 0.7996, 0.0655, 0.6148], ["Ta", 0.6755, 0.1451, 0.7641], ["O", 0.4542, 0.1706, 0.8974], ["O", 0.2092, 0.732, 0.4508], ["O", 0.5203, 0.6451, 0.5411], ["O", 0.2578, 0.7869, 0.5725], ["La", 0.1528, 0.5454, 0.8945], ["N", 0.399, 0.4837, 0.7915], ["O", 0.6319, 0.2311, 0.5623], ["O", 0.4529, 0.6509, 0.9743], ["N", 0.9361, 0.1429, 0.9705], ["O", 0.2495, 0.3659, 0.7275], ["O", 0.5472, 0.7998, 0.8293], ["O", 0.6471, 0.0464, 0.9745], ["N", 0.2449, 0.2377, 0.9656], ["O", 0.8375, 0.5426, 0.5587], ["O", 0.0462, 0.8478, 0.9761], ["Ta", 0.8627, 0.8822, 0.6123], ["Ta", 0.7966, 0.5311, 0.6222], ["O", 0.4018, 0.5079, 0.8843], ["O", 0.0318, 0.2745, 0.79], ["O", 0.4366, 0.5717, 0.6917], ["La", 0.0329, 0.4709, 0.5209], ["Ta", 0.0462, 0.2372, 0.5995], ["O", 0.3837, 0.8603, 0.4796], ["O", 0.8851, 0.963, 0.4522], ["N", 0.7471, 0.2501, 0.4587], ["La", 0.1448, 0.868, 0.7275], ["O", 0.8462, 0.4514, 0.9747], ["N", 0.0151, 0.8491, 0.6495], ["N", 0.3561, 0.9475, 0.9662], ["N", 0.5546, 0.3521, 0.9717], ["La", 0.7815, 0.0802, 0.5241], ["O", 0.9192, 0.8752, 0.5536], ["O", 0.1254, 0.6107, 0.7269], ["O", 0.5612, 0.8742, 0.6995], ["O", 0.3084, 0.0055, 0.8578], ["O", 0.9373, 0.2544, 0.544], ["N", 0.0785, 0.0424, 0.8911]]}, "structure_after_r2scan": {"lattice_angstrom": [[8.708, 4.354, 0.0], [-4.354, 8.708, 0.0], [0.0, 0.0, 30.632]], "sites_fractional": [["Si", 0.0184, 0.0091, 0.4218], ["Si", 0.306, 0.1028, 0.4254], ["Si", 0.1959, 0.3959, 0.4231], ["Si", 0.4927, 0.4987, 0.4253], ["Si", 0.3605, 0.7968, 0.4295], ["Si", 0.7306, 0.9084, 0.4317], ["Si", 0.6059, 0.2024, 0.4277], ["Si", 0.9004, 0.3001, 0.428], ["Si", 0.7988, 0.5996, 0.4265], ["Si", 0.0724, 0.6884, 0.4232], ["C", 0.2537, 0.2493, 0.3896], ["C", 0.3492, 0.9473, 0.3916], ["C", 0.4431, 0.6555, 0.3945], ["C", 0.5492, 0.3508, 0.3914], ["C", 0.6557, 0.048, 0.3937], ["C", 0.7489, 0.7539, 0.3934], ["C", 0.8456, 0.4489, 0.3912], ["C", 0.9526, 0.1545, 0.3896], ["C", 0.0481, 0.8487, 0.3891], ["C", 0.1457, 0.5471, 0.389], ["Si", 0.1014, 0.2017, 0.3547], ["Si", 0.1996, 0.8989, 0.3546], ["Si", 0.2962, 0.6004, 0.3554], ["Si", 0.4016, 0.2999, 0.355], ["Si", 0.5034, 0.9971, 0.357], ["Si", 0.5979, 0.7042, 0.3573], ["Si", 0.6993, 0.3999, 0.3556], ["Si", 0.8017, 0.1004, 0.3558], ["Si", 0.8976, 0.8007, 0.3549], ["Si", 0.9957, 0.4973, 0.3549], ["C", 0.15, 0.05, 0.3198], ["C", 0.45, 0.15, 0.3198], ["C", 0.35, 0.45, 0.3198], ["C", 0.65, 0.55, 0.3198], ["C", 0.55, 0.85, 0.3198], ["C", 0.85, 0.95, 0.3198], ["C", 0.75, 0.25, 0.3198], ["C", 0.05, 0.35, 0.3198], ["C", 0.95, 0.65, 0.3198], ["C", 0.25, 0.75, 0.3198], ["Si", 0.0, 0.0, 0.2843], ["Si", 0.3, 0.1, 0.2843], ["Si", 0.2, 0.4, 0.2843], ["Si", 0.5, 0.5, 0.2843], ["Si", 0.4, 0.8, 0.2843], ["Si", 0.7, 0.9, 0.2843], ["Si", 0.6, 0.2, 0.2843], ["Si", 0.9, 0.3, 0.2843], ["Si", 0.8, 0.6, 0.2843], ["Si", 0.1, 0.7, 0.2843], ["C", 0.25, 0.25, 0.2487], ["C", 0.35, 0.95, 0.2487], ["C", 0.45, 0.65, 0.2487], ["C", 0.55, 0.35, 0.2487], ["C", 0.65, 0.05, 0.2487], ["C", 0.75, 0.75, 0.2487], ["C", 0.85, 0.45, 0.2487], ["C", 0.95, 0.15, 0.2487], ["C", 0.05, 0.85, 0.2487], ["C", 0.15, 0.55, 0.2487], ["Si", 0.1, 0.2, 0.2132], ["Si", 0.2, 0.9, 0.2132], ["Si", 0.3, 0.6, 0.2132], ["Si", 0.4, 0.3, 0.2132], ["Si", 0.5, 1.0, 0.2132], ["Si", 0.6, 0.7, 0.2132], ["Si", 0.7, 0.4, 0.2132], ["Si", 0.8, 0.1, 0.2132], ["Si", 0.9, 0.8, 0.2132], ["Si", 1.0, 0.5, 0.2132], ["C", 0.15, 0.05, 0.1777], ["C", 0.45, 0.15, 0.1777], ["C", 0.35, 0.45, 0.1777], ["C", 0.65, 0.55, 0.1777], ["C", 0.55, 0.85, 0.1777], ["C", 0.85, 0.95, 0.1777], ["C", 0.75, 0.25, 0.1777], ["C", 0.05, 0.35, 0.1777], ["C", 0.95, 0.65, 0.1777], ["C", 0.25, 0.75, 0.1777], ["Si", 0.0, 0.0, 0.1421], ["Si", 0.3, 0.1, 0.1421], ["Si", 0.2, 0.4, 0.1421], ["Si", 0.5, 0.5, 0.1421], ["Si", 0.4, 0.8, 0.1421], ["Si", 0.7, 0.9, 0.1421], ["Si", 0.6, 0.2, 0.1421], ["Si", 0.9, 0.3, 0.1421], ["Si", 0.8, 0.6, 0.1421], ["Si", 0.1, 0.7, 0.1421], ["C", 0.25, 0.25, 0.1066], ["C", 0.35, 0.95, 0.1066], ["C", 0.45, 0.65, 0.1066], ["C", 0.55, 0.35, 0.1066], ["C", 0.65, 0.05, 0.1066], ["C", 0.75, 0.75, 0.1066], ["C", 0.85, 0.45, 0.1066], ["C", 0.95, 0.15, 0.1066], ["C", 0.05, 0.85, 0.1066], ["C", 0.15, 0.55, 0.1066], ["Si", 0.1011, 0.199, 0.0704], ["Si", 0.2009, 0.8993, 0.0708], ["Si", 0.3001, 0.5996, 0.0703], ["Si", 0.3995, 0.2995, 0.0705], ["Si", 0.4996, 0.0001, 0.071], ["Si", 0.5994, 0.7006, 0.0714], ["Si", 0.6997, 0.4001, 0.0711], ["Si", 0.8003, 0.1002, 0.0714], ["Si", 0.9004, 0.7987, 0.0716], ["Si", 0.0009, 0.4984, 0.0707], ["C", 0.1523, 0.0491, 0.0347], ["C", 0.4494, 0.1488, 0.0352], ["C", 0.3491, 0.4481, 0.0347], ["C", 0.6496, 0.5518, 0.0361], ["C", 0.5493, 0.8498, 0.0357], ["C", 0.8509, 0.9492, 0.0364], ["C", 0.7507, 0.2489, 0.0356], ["C", 0.0509, 0.3478, 0.034], ["C", 0.9498, 0.6492, 0.0356], ["C", 0.2509, 0.7509, 0.0349], ["Si", 0.0013, 0.9954, 0.0017], ["Si", 0.305, 0.0909, 0.9983], ["Si", 0.2005, 0.3999, 0.9979], ["Si", 0.5009, 0.4992, 0.0006], ["Si", 0.3996, 0.803, 0.9987], ["Si", 0.7012, 0.8991, 0.0031], ["Si", 0.5978, 0.2041, 0.001], ["Si", 0.8987, 0.3, 0.0003], ["Si", 0.7989, 0.6011, 0.002], ["Si", 0.1005, 0.6977, 0.0005], ["O", 0.6327, 0.2597, 0.6675], ["Ta", 0.6015, 0.8416, 0.7601], ["Ta", 0.535, 0.8439, 0.526], ["N", 0.6951, 0.5005, 0.6239], ["N", 0.0545, 0.3499, 0.4534], ["O", 0.5931, 0.9702, 0.5666], ["O", 0.2927, 0.0912, 0.7429], ["O", 0.7569, 0.2727, 0.8132], ["O", 0.6931, 0.5713, 0.8531], ["La", 0.6497, 0.3761, 0.901], ["O", 0.884, 0.4931, 0.7802], ["O", 0.0711, 0.7726, 0.8802], ["Ta", 0.1911, 0.8953, 0.8532], ["Ta", 0.7632, 0.2699, 0.6239], ["Ta", 0.9345, 0.1099, 0.9071], ["La", 0.5651, 0.7773, 0.6397], ["O", 0.3444, 0.4506, 0.4513], ["Ta", 0.3714, 0.583, 0.7404], ["N", 0.8969, 0.2814, 0.8835], ["O", 0.5545, 0.2143, 0.7518], ["O", 0.7946, 0.9877, 0.8904], ["O", 0.2088, 0.3786, 0.5767], ["N", 0.1692, 0.0656, 0.5824], ["O", 0.2476, 0.325, 0.8722], ["N", 0.372, 0.946, 0.6584], ["La", 0.8735, 0.7124, 0.8261], ["O", 0.1734, 0.2466, 0.6591], ["N", 0.9404, 0.6412, 0.457], ["La", 0.7065, 0.4802, 0.7203], ["N", 0.4125, 0.7759, 0.7612], ["La", 0.6992, 0.487, 0.5338], ["O", 0.3417, 0.7552, 0.8604], ["La", 0.336, 0.2541, 0.7947], ["N", 0.1499, 0.5514, 0.9713], ["O", 0.4534, 0.1517, 0.4509], ["La", 0.1552, 0.9078, 0.5129], ["N", 0.1607, 0.0488, 0.4532], ["La", 0.4, 0.1858, 0.6822], ["N", 0.9426, 0.3694, 0.6321], ["Ta", 0.2488, 0.9149, 0.6128], ["Ta", 0.5061, 0.6318, 0.8387], ["O", 0.6402, 0.5492, 0.4532], ["La", 0.5557, 0.9547, 0.8967], ["O", 0.8521, 0.2521, 0.7264], ["O", 0.7113, 0.6892, 0.761], ["Ta", 0.9453, 0.3702, 0.8244], ["O", 0.0104, 0.527, 0.8531], ["O", 0.1025, 0.8871, 0.8001], ["La", 0.0675, 0.3981, 0.7114], ["Ta", 0.2878, 0.176, 0.9047], ["O", 0.8055, 0.7736, 0.6261], ["N", 0.6627, 0.8873, 0.4822], ["O", 0.8985, 0.5733, 0.6896], ["O", 0.7482, 0.7509, 0.9761], ["O", 0.7439, 0.9807, 0.7806], ["N", 0.8604, 0.0934, 0.6193], ["Ta", 0.7321, 0.1661, 0.7643], ["O", 0.4924, 0.1853, 0.8996], ["O", 0.2111, 0.7324, 0.4516], ["O", 0.5787, 0.6766, 0.5522], ["O", 0.3344, 0.8188, 0.5647], ["La", 0.2074, 0.5688, 0.8972], ["N", 0.4491, 0.503, 0.7948], ["O", 0.6827, 0.272, 0.5673], ["O", 0.4522, 0.651, 0.9753], ["N", 0.9434, 0.1445, 0.9711], ["O", 0.3118, 0.3852, 0.7283], ["O", 0.6028, 0.8155, 0.8314], ["O", 0.6512, 0.0456, 0.9753], ["N", 0.2538, 0.2418, 0.9663], ["O", 0.9046, 0.5685, 0.562], ["O", 0.0467, 0.848, 0.9767], ["Ta", 0.9329, 0.9135, 0.6113], ["Ta", 0.8703, 0.5622, 0.6263], ["O", 0.4554, 0.5268, 0.8875], ["O", 0.0875, 0.2939, 0.7925], ["O", 0.4987, 0.5938, 0.6933], ["La", 0.0814, 0.4685, 0.5188], ["Ta", 0.0936, 0.2497, 0.6], ["O", 0.3957, 0.8533, 0.4789], ["O", 0.8855, 0.9645, 0.4523], ["N", 0.7506, 0.2505, 0.4589], ["La", 0.2033, 0.8826, 0.7257], ["O", 0.8442, 0.4518, 0.9747], ["N", 0.0903, 0.8429, 0.6435], ["N", 0.3611, 0.9491, 0.9668], ["N", 0.5581, 0.3543, 0.9729], ["La", 0.7885, 0.0897, 0.5252], ["O", 0.9407, 0.901, 0.5502], ["O", 0.1866, 0.6288, 0.7289], ["O", 0.6238, 0.8983, 0.7028], ["O", 0.3494, 0.0342, 0.8542], ["O", 0.9739, 0.2701, 0.5471], ["N", 0.1206, 0.056, 0.8901]]}, "definitions": "The barrier for holes is the channel's valence edge less the insulator's, and that for electrons is the insulator's conduction edge less the channel's. By our own rule, the glass's valence edge passes over one filled level for every 20 anions, which in oxides usually puts it 0.2 to 0.7 eV under the highest, and with nitrogen can put it further. Its conduction edge passes over up to as many empty levels that are spread over fewer than ten atoms.", "run_times": ["r²SCAN and HSE06 on the channel's crystal in our DFT code (8 atoms): 9 s on 16 vCPUs (AMD EPYC).", "melt, quench and vibrations of the glass with PET-MAD, 6 runs (93 atoms): 2,244 to 2,349 s each on 4 vCPUs (AMD EPYC).", "r²SCAN relaxation of the glass in our DFT code, 6 runs (93 atoms): 164 to 508 s each on 16 vCPUs (AMD EPYC, Intel Xeon).", "levels of the glass in our DFT code, once with HSE06 and twice with dielectric-dependent PBE0, 6 runs (93 atoms): 208 to 1,402 s each on 16 vCPUs (AMD EPYC, Intel Xeon).", "melt and quench of the insulator on the channel with PET-MAD, 10 runs (224 atoms): 873 to 1,614 s each on 16 vCPUs (AMD EPYC).", "r²SCAN relaxation of the stack in our DFT code, 10 runs (224 atoms): 116 to 473 s each on 16 vCPUs (AMD EPYC, Intel Xeon)."]}